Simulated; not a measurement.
{"material": "CaHf₀.₂₅Sn₀.₇₅O₃/PbSnO₃ on NdScO₃(001)", "family": "junctions of perovskite oxides", "design": {"substrate": "NdScO3", "face": "001", "first": "CaHf0.25Sn0.75O3", "second": "PbSnO3"}, "junction": "CaHf₀.₂₅Sn₀.₇₅O₃/PbSnO₃ on NdScO₃(001)", "structure": "perovskite", "substrate": "NdScO₃", "face": "(001)", "method": {"program": "dft", "version": "0.2.0 for most permittivities and relaxations of superlattices", "settings": "PAW at 520 eV. Each layer is relaxed in r²SCAN as a strained bulk crystal. Its band edges are those of a dielectric-dependent hybrid, which is PBE0 with its share of exact exchange set once to the inverse of the layer's electronic permittivity in r²SCAN. r²SCAN adds the shifts from a finer k-mesh and from spin–orbit coupling. The potentials at the atoms of an r²SCAN superlattice line up the two layers, whose middles are held while the interfaces relax, and the barriers are the mean of its two interfaces'."}, "check_against_measurements": {"summary": "The barrier for holes was compared with five measured junctions (Schafranek et al., 2011; Treske et al., 2015; Baniecki et al., 2017; Kim et al., 2019; Hoffmann et al., 2026), which are too few for a verdict. Two of the five are photoemission values that their authors think 0.3 and 0.4 eV too small, and two more junctions were left out since laboratories disagree. Its mean error was 0.58 eV in a value, more than the measured values' mean size of 0.34 eV, and 0.43 eV in a change between two junctions, which beats predicting no change (0.73 eV) only through one of the five. Two barriers calculated as 1.1 eV were measured as 0.16 and 0.30 eV, and one calculated as −0.54 eV as 0.15 eV. HSE06, which hadn't been chosen beforehand, did better on the same five, with 0.37 eV in a value and 0.16 eV in a change. The barrier for electrons did worse than predicting no change, with a mean error of 1.2 eV on six junctions, whose values were derived from valence offsets and gaps, or from tunnelling fits that their authors call underestimates (Kim et al., 2017 and 2019; Cho et al., 2021). Alloys and the gaps are unchecked.", "properties": {"barrier for holes": {"bar": "missed, with too few cases, an error in a change of 0.43 eV, against a bar of 0.35 and 0.73 for predicting no change, and an error in a value of 0.58 eV, against a bar of 0.17", "least_change_taken_as_resolved": "0.75 eV"}}, "failed": {"barrier for electrons": "an error in a change of 0.83 eV, against a bar of 0.13 and 0.27 for predicting no change"}}, "warnings": "An alloy is one small ordered cell, the interfaces are undoped, and the atoms don't vibrate. Whether a layer could be grown, or would relax its strain, separate or take another structure, is untested. Each bulk layer keeps a centre of inversion, so a ferroelectric is calculated unpolarised. The superlattice's free planes can polarise. In five junctions with a titanate, barring their moves in the plane changed the r²SCAN line-up by up to 0.05 eV. Relaxed in the DFT code's r²SCAN, eleven alloys' lattice constants lay from 0.1% below to 0.8% above the interpolated ones, so an alloy's strains can be out by that much. Two B cations in equal amounts are in rock-salt order, whose gap may be far from a random alloy's. The layers share an AO plane at one interface and a BO₂ plane at the other, and the barriers are the mean of the two. Those planes leave no charge even where the cations' valences differ, so any electron gas is left out.", "definitions": "The barrier for electrons is the second layer's conduction edge less the first's, and that for holes is the first's valence edge less the second's. Of the four methods, the last is the result, and the only one that the check against measurements speaks of. The substrate only sets the lattice in the plane. Strain is positive under tension, against a lattice that in an alloy is interpolated linearly between calculated ones.", "barriers_from_the_first_layer_into_the_second_eV": {"r²SCAN": {"electrons": -0.839, "holes": -0.698}, "HSE06": {"electrons": -0.889, "holes": -0.909}, "dielectric-dependent hybrid": {"electrons": -1.112, "holes": -1.301}, "that hybrid with spin–orbit coupling": {"electrons": -1.145, "holes": -1.284}}, "calculated_alignment": "straddling (type I)", "layers": [{"material": "CaHf₀.₂₅Sn₀.₇₅O₃", "is_an_ordered_model_of_an_alloy": true, "strains_along_the_cell_vectors_in_the_plane_percent": [1.39, 1.39], "principal_strains_in_the_plane_percent": [1.39, 1.39], "strain_along_the_growth_percent": -0.92, "mean_bonds_A": {"Hf–O": 2.083, "Sn–O": 2.075}, "mean_B_O_B_angles_degrees": {"in the plane": 148.8, "across the plane": 144.9}, "electronic_permittivity_r2scan": 3.96, "share_of_exact_exchange": 0.253, "orbitals_of_the_edges_r2scan": {"valence": {"O 2p": 0.985}, "conduction": {"O 2s": 0.239, "O 2p": 0.21, "Hf 6s": 0.029, "Sn 5s": 0.362, "Ca 3s": 0.007, "Ca 4s": 0.149}}, "gap_eV": {"r²SCAN": 3.789, "HSE06": 4.736, "dielectric-dependent hybrid": 5.494, "that hybrid with spin–orbit coupling": 5.492}, "structure_before_relaxing_A": {"symbols": ["O", "O", "O", "O", "O", "O", "O", "O", "O", "O", "O", "O", "Hf", "Sn", "Sn", "Sn", "Ca", "Ca", "Ca", "Ca"], "cell": [[5.683, 0.0, 0.0], [0.0, 5.683, 0.0], [0.0, 0.0, 7.860548]], "positions": [[1.278675, 1.562825, -0.19653], [4.120175, 1.278675, 0.19653], [1.562825, 4.404325, -0.19653], [4.404325, 4.120175, 0.19653], [0.284126, 0.0, 1.965137], [2.557374, 2.8415, 1.965137], [1.278675, 1.562825, 4.126804], [4.120175, 1.278675, 3.733744], [1.562825, 4.404325, 4.126804], [4.404325, 4.120175, 3.733744], [-0.284126, 0.0, 5.895411], [3.125626, 2.8415, 5.895411], [0.0, 0.0, 0.0], [2.8415, 2.8415, 0.0], [0.0, 0.0, 3.930274], [2.8415, 2.8415, 3.930274], [2.8415, 0.0, 1.965137], [0.0, 2.8415, 1.965137], [2.8415, 0.0, 5.895411], [0.0, 2.8415, 5.895411]]}, "structure_after_relaxing_A": {"symbols": ["O", "O", "O", "O", "O", "O", "O", "O", "O", "O", "O", "O", "Hf", "Sn", "Sn", "Sn", "Ca", "Ca", "Ca", "Ca"], "cell": [[5.683, 0.0, 0.0], [0.0, 5.683, 0.0], [-0.008452, 0.031421, 7.852773]], "positions": [[1.14936, 1.720293, 7.446129], [3.984939, 1.156858, 0.396955], [1.689608, 4.557563, 7.455818], [4.525188, 3.994128, 0.406644], [0.566331, 0.214504, 1.979164], [2.240784, 3.06948, 1.967727], [1.148629, 1.700105, 4.354509], [3.986858, 1.176337, 3.494337], [1.687689, 4.538085, 4.358436], [4.525919, 4.014316, 3.498263], [5.108217, -0.183083, 5.873609], [3.433763, 2.644941, 5.885046], [0.0, 0.0, -0.0], [2.8415, 2.8415, -0.0], [-0.004226, 0.015711, 3.926386], [2.837274, 2.857211, 3.926386], [2.891437, -0.261036, 1.967706], [-0.070585, 2.588629, 1.978747], [2.783111, 0.292457, 5.885067], [0.062133, 3.125792, 5.874026]]}}, {"material": "PbSnO₃", "is_an_ordered_model_of_an_alloy": false, "strains_along_the_cell_vectors_in_the_plane_percent": [-1.32, -1.32], "principal_strains_in_the_plane_percent": [-1.32, -1.32], "strain_along_the_growth_percent": 1.44, "mean_bonds_A": {"Sn–O": 2.061}, "mean_B_O_B_angles_degrees": {"in the plane": 158.2, "across the plane": 162.3}, "electronic_permittivity_r2scan": 5.58, "share_of_exact_exchange": 0.179, "orbitals_of_the_edges_r2scan": {"valence": {"O 2p": 0.748, "Pb 6s": 0.24}, "conduction": {"O 2s": 0.127, "O 2p": 0.255, "Sn 5s": 0.565, "Pb 6s": 0.045, "Pb 6p": 0.008}}, "gap_eV": {"r²SCAN": 2.251, "HSE06": 2.937, "dielectric-dependent hybrid": 3.081, "that hybrid with spin–orbit coupling": 3.064}, "structure_before_relaxing_A": {"symbols": ["O", "O", "O", "O", "O", "O", "O", "O", "O", "O", "O", "O", "Sn", "Sn", "Sn", "Sn", "Pb", "Pb", "Pb", "Pb"], "cell": [[5.683, 0.0, 0.0], [0.0, 5.683, 0.0], [0.0, 0.0, 8.209173]], "positions": [[1.278675, 1.562825, -0.205241], [4.120175, 1.278675, 0.205241], [1.562825, 4.404325, -0.205241], [4.404325, 4.120175, 0.205241], [0.284134, 0.0, 2.052293], [2.557366, 2.8415, 2.052293], [1.278675, 1.562825, 4.309827], [4.120175, 1.278675, 3.899346], [1.562825, 4.404325, 4.309827], [4.404325, 4.120175, 3.899346], [-0.284134, 0.0, 6.15688], [3.125634, 2.8415, 6.15688], [0.0, 0.0, 0.0], [2.8415, 2.8415, 0.0], [0.0, 0.0, 4.104587], [2.8415, 2.8415, 4.104587], [2.8415, 0.0, 2.052293], [0.0, 2.8415, 2.052293], [2.8415, 0.0, 6.15688], [0.0, 2.8415, 6.15688]]}, "structure_after_relaxing_A": {"symbols": ["O", "O", "O", "O", "O", "O", "O", "O", "O", "O", "O", "O", "Sn", "Sn", "Sn", "Sn", "Pb", "Pb", "Pb", "Pb"], "cell": [[5.683, 0.0, 0.0], [0.0, 5.683, 0.0], [0.0, 0.0, 8.261364]], "positions": [[1.190998, 1.647123, 8.047101], [4.032498, 1.194377, 0.214262], [1.650502, 4.488623, 8.047101], [4.492002, 4.035877, 0.214262], [0.318459, 0.04026, 2.065341], [2.523041, 2.88176, 2.065341], [1.190998, 1.647123, 4.344944], [4.032498, 1.194377, 3.916419], [1.650502, 4.488623, 4.344944], [4.492002, 4.035877, 3.916419], [5.364541, -0.04026, 6.196023], [3.159959, 2.80124, 6.196023], [-0.0, -0.0, -0.0], [2.8415, 2.8415, -0.0], [-0.0, -0.0, 4.130682], [2.8415, 2.8415, 4.130682], [2.832692, -0.100907, 2.065341], [0.008808, 2.740593, 2.065341], [2.850308, 0.100907, 6.196023], [-0.008808, 2.942407, 6.196023]]}}], "superlattice": {"thicknesses_A": {"CaHf₀.₂₅Sn₀.₇₅O₃": 21.6, "PbSnO₃": 26.8}, "atoms_held": [1, 3, 6, 8, 11, 14, 17, 20, 23, 26, 29, 31, 34, 36, 39, 42, 45, 48, 51, 53, 56, 59, 63, 66, 70, 73, 76, 79, 82, 85, 89, 92, 95, 98, 102, 105, 108, 111, 115, 118], "structure_before_relaxing_A": {"symbols": ["O", "O", "O", "O", "O", "O", "O", "O", "O", "O", "O", "O", "O", "O", "O", "O", "O", "O", "O", "O", "O", "O", "O", "O", "O", "O", "O", "O", "O", "O", "O", "O", "O", "Hf", "Hf", "Hf", "Sn", "Sn", "Sn", "Sn", "Sn", "Sn", "Sn", "Sn", "Ca", "Ca", "Ca", "Ca", "Ca", "Ca", "Ca", "Ca", "Ca", "Ca", "Ca", "O", "O", "O", "O", "O", "O", "O", "O", "O", "O", "O", "O", "O", "O", "O", "O", "O", "O", "O", "O", "O", "O", "O", "O", "O", "O", "O", "O", "O", "O", "O", "O", "O", "O", "O", "O", "O", "O", "O", "Sn", "Sn", "Sn", "Sn", "Sn", "Sn", "Sn", "Sn", "Sn", "Sn", "Sn", "Sn", "Sn", "Pb", "Pb", "Pb", "Pb", "Pb", "Pb", "Pb", "Pb", "Pb", "Pb", "Pb", "Pb", "Pb"], "cell": [[5.683, 0.0, 0.0], [0.0, 5.683, 0.0], [-0.023243, 0.086408, 48.444559]], "positions": [[1.134569, 1.77528, 48.037915], [1.14936, 1.720293, 7.446129], [1.140908, 1.751714, 15.298902], [3.976487, 1.188279, 8.249728], [3.968035, 1.2197, 16.102501], [1.674817, 4.61255, 48.047604], [1.689608, 4.557563, 7.455818], [1.681156, 4.588984, 15.308591], [4.516736, 4.025549, 8.259417], [4.508284, 4.05697, 16.11219], [0.566331, 0.214504, 1.979164], [0.557879, 0.245925, 9.831937], [0.549427, 0.277346, 17.68471], [2.240784, 3.06948, 1.967727], [2.232332, 3.100901, 9.8205], [2.22388, 3.132322, 17.673273], [1.148629, 1.700105, 4.354509], [1.140177, 1.731526, 12.207282], [1.131725, 1.762947, 20.060055], [3.986858, 1.176337, 3.494337], [3.978406, 1.207758, 11.34711], [3.969954, 1.239179, 19.199883], [1.687689, 4.538085, 4.358436], [1.679237, 4.569506, 12.211209], [1.670785, 4.600927, 20.063982], [4.525919, 4.014316, 3.498263], [4.517467, 4.045737, 11.351036], [4.509015, 4.077158, 19.203809], [5.108217, 5.499917, 5.873609], [5.099765, 5.531338, 13.726382], [3.433763, 2.644941, 5.885046], [3.425311, 2.676362, 13.737819], [3.416859, 2.707783, 21.590592], [0.0, -0.0, 0.0], [5.674548, 0.031421, 7.852773], [5.666096, 0.062842, 15.705546], [2.833048, 2.872921, 7.852773], [2.824596, 2.904342, 15.705546], [5.678774, 0.015711, 3.926386], [5.670322, 0.047132, 11.779159], [5.66187, 0.078553, 19.631932], [2.837274, 2.857211, 3.926386], [2.828822, 2.888632, 11.779159], [2.82037, 2.920053, 19.631932], [2.891437, 5.421964, 1.967706], [2.882985, 5.453385, 9.820479], [2.874533, 5.484806, 17.673252], [5.612415, 2.588629, 1.978747], [5.603963, 2.62005, 9.83152], [5.595511, 2.651471, 17.684293], [2.783111, 0.292457, 5.885067], [2.774659, 0.323878, 13.73784], [0.062133, 3.125792, 5.874026], [0.053681, 3.157213, 13.726799], [0.045229, 3.188634, 21.579572], [1.167755, 1.733531, 23.446204], [1.167755, 1.733531, 31.707568], [1.167755, 1.733531, 39.968932], [4.009255, 1.280785, 23.874729], [4.009255, 1.280785, 32.136093], [4.009255, 1.280785, 40.397457], [4.032498, 1.194377, 0.214262], [1.627259, 4.575031, 23.446204], [1.627259, 4.575031, 31.707568], [1.627259, 4.575031, 39.968932], [4.468759, 4.122285, 23.874729], [4.468759, 4.122285, 32.136093], [4.468759, 4.122285, 40.397457], [4.492002, 4.035877, 0.214262], [0.295216, 0.126668, 25.725808], [0.295216, 0.126668, 33.987172], [0.295216, 0.126668, 42.248536], [2.499798, 2.968168, 25.725808], [2.499798, 2.968168, 33.987172], [2.499798, 2.968168, 42.248536], [1.167755, 1.733531, 28.005411], [1.167755, 1.733531, 36.266775], [1.167755, 1.733531, 44.528139], [4.009255, 1.280785, 27.576886], [4.009255, 1.280785, 35.83825], [4.009255, 1.280785, 44.099614], [1.627259, 4.575031, 28.005411], [1.627259, 4.575031, 36.266775], [1.627259, 4.575031, 44.528139], [4.468759, 4.122285, 27.576886], [4.468759, 4.122285, 35.83825], [4.468759, 4.122285, 44.099614], [5.341298, 0.046148, 21.595126], [5.341298, 5.729148, 29.85649], [5.341298, 5.729148, 38.117854], [5.341298, 5.729148, 46.379218], [3.136716, 2.887648, 29.85649], [3.136716, 2.887648, 38.117854], [3.136716, 2.887648, 46.379218], [5.659757, 0.086408, 23.660467], [5.659757, 0.086408, 31.921831], [5.659757, 0.086408, 40.183195], [2.818257, 2.927908, 23.660467], [2.818257, 2.927908, 31.921831], [2.818257, 2.927908, 40.183195], [2.8415, 2.8415, 0.0], [5.659757, 0.086408, 27.791149], [5.659757, 0.086408, 36.052513], [5.659757, 0.086408, 44.313877], [2.818257, 2.927908, 27.791149], [2.818257, 2.927908, 36.052513], [2.818257, 2.927908, 44.313877], [2.809449, 5.668501, 25.725808], [2.809449, 5.668501, 33.987172], [2.809449, 5.668501, 42.248536], [5.668565, 2.827001, 25.725808], [-0.014435, 2.827001, 33.987172], [-0.014435, 2.827001, 42.248536], [2.827065, 0.187315, 21.595126], [2.827065, 0.187315, 29.85649], [2.827065, 0.187315, 38.117854], [2.827065, 0.187315, 46.379218], [5.650949, 3.028815, 29.85649], [5.650949, 3.028815, 38.117854], [5.650949, 3.028815, 46.379218]]}, "structure_after_relaxing_A": {"symbols": ["O", "O", "O", "O", "O", "O", "O", "O", "O", "O", "O", "O", "O", "O", "O", "O", "O", "O", "O", "O", "O", "O", "O", "O", "O", "O", "O", "O", "O", "O", "O", "O", "O", "Hf", "Hf", "Hf", "Sn", "Sn", "Sn", "Sn", "Sn", "Sn", "Sn", "Sn", "Ca", "Ca", "Ca", "Ca", "Ca", "Ca", "Ca", "Ca", "Ca", "Ca", "Ca", "O", "O", "O", "O", "O", "O", "O", "O", "O", "O", "O", "O", "O", "O", "O", "O", "O", "O", "O", "O", "O", "O", "O", "O", "O", "O", "O", "O", "O", "O", "O", "O", "O", "O", "O", "O", "O", "O", "O", "Sn", "Sn", "Sn", "Sn", "Sn", "Sn", "Sn", "Sn", "Sn", "Sn", "Sn", "Sn", "Sn", "Pb", "Pb", "Pb", "Pb", "Pb", "Pb", "Pb", "Pb", "Pb", "Pb", "Pb", "Pb", "Pb"], "cell": [[5.683, 0.0, 0.0], [0.0, 5.683, 0.0], [-0.023243, 0.086408, 48.444559]], "positions": [[1.130202, 1.793456, 48.174933], [1.14936, 1.720293, 7.446129], [1.141823, 1.750446, 15.290559], [3.976487, 1.188279, 8.249728], [3.961714, 1.214863, 16.099807], [1.686043, 4.626933, 48.183053], [1.689608, 4.557563, 7.455818], [1.683277, 4.592049, 15.321119], [4.516736, 4.025549, 8.259417], [4.508032, 4.058532, 16.122771], [0.53768, 0.201024, 1.977734], [0.557879, 0.245925, 9.831937], [0.535893, 0.289446, 17.688762], [2.263704, 3.060018, 1.98515], [2.232332, 3.100901, 9.8205], [2.232028, 3.113141, 17.670672], [1.148022, 1.695927, 4.350608], [1.140177, 1.731526, 12.207282], [1.057703, 1.822763, 20.033983], [3.982467, 1.168435, 3.49255], [3.978406, 1.207758, 11.34711], [3.969333, 1.262027, 19.210145], [1.689223, 4.538743, 4.357637], [1.679237, 4.569506, 12.211209], [1.610901, 4.566855, 19.98043], [4.535766, 4.004809, 3.496637], [4.517467, 4.045737, 11.351036], [4.454907, 4.124139, 19.237651], [5.104576, 5.496482, 5.875656], [5.099765, 5.531338, 13.726382], [3.436919, 2.642078, 5.887319], [3.425311, 2.676362, 13.737819], [3.34086, 2.90392, 21.637275], [0.007674, -0.015678, -0.00287], [5.674548, 0.031421, 7.852773], [5.663264, 0.071618, 15.707604], [2.833048, 2.872921, 7.852773], [2.825368, 2.901683, 15.704902], [5.672432, 0.012829, 3.929705], [5.670322, 0.047132, 11.779159], [5.65262, 0.097067, 19.637303], [2.844416, 2.856518, 3.93286], [2.828822, 2.888632, 11.779159], [2.794173, 2.900315, 19.640573], [2.872899, 5.431083, 1.957086], [2.882985, 5.453385, 9.820479], [2.867345, 5.472871, 17.664096], [5.629089, 2.588472, 1.964628], [5.603963, 2.62005, 9.83152], [5.595368, 2.681597, 17.719652], [2.780203, 0.291552, 5.884645], [2.774659, 0.323878, 13.73784], [0.065689, 3.1247, 5.870949], [0.053681, 3.157213, 13.726799], [0.01952, 3.182873, 21.67954], [1.129965, 1.767749, 23.326547], [1.167755, 1.733531, 31.707568], [1.172414, 1.730467, 39.960933], [4.011306, 1.285371, 23.967649], [4.009255, 1.280785, 32.136093], [4.015505, 1.287191, 40.400185], [4.020408, 1.201486, 0.360349], [1.570214, 4.516818, 23.353062], [1.627259, 4.575031, 31.707568], [1.62382, 4.572099, 39.958571], [4.475334, 4.118566, 23.921196], [4.468759, 4.122285, 32.136093], [4.465075, 4.128016, 40.400119], [4.487134, 4.033193, 0.365968], [0.326748, 0.109199, 25.721428], [0.295216, 0.126668, 33.987172], [0.305164, 0.116723, 42.245574], [2.478353, 2.94957, 25.717157], [2.499798, 2.968168, 33.987172], [2.492953, 2.965791, 42.246136], [1.185512, 1.713706, 28.038222], [1.167755, 1.733531, 36.266775], [1.191677, 1.720875, 44.54927], [4.017487, 1.285228, 27.5622], [4.009255, 1.280785, 35.83825], [4.034387, 1.310535, 44.049368], [1.616475, 4.560688, 28.021088], [1.627259, 4.575031, 36.266775], [1.620162, 4.567286, 44.549152], [4.449856, 4.139985, 27.552934], [4.468759, 4.122285, 35.83825], [4.451761, 4.145637, 44.057191], [5.255406, -0.111238, 21.646083], [5.340106, 5.7353, 29.855098], [5.341298, 5.729148, 38.117854], [5.348551, 5.782305, 46.36025], [3.140399, 2.892266, 29.853682], [3.136716, 2.887648, 38.117854], [3.174506, 2.909882, 46.379873], [5.654056, 0.106659, 23.668278], [5.659757, 0.086408, 31.921831], [5.663677, 0.08849, 40.182239], [2.826037, 2.918408, 23.650833], [2.818257, 2.927908, 31.921831], [2.815653, 2.930077, 40.183583], [2.833058, 2.83535, 0.010031], [5.667424, 0.087628, 27.789094], [5.659757, 0.086408, 36.052513], [5.653746, 0.087423, 44.305952], [2.811803, 2.923919, 27.785277], [2.818257, 2.927908, 36.052513], [2.829965, 2.931784, 44.311347], [2.844119, 5.669197, 25.762146], [2.809449, 5.668501, 33.987172], [2.821943, 5.681078, 42.239744], [5.644669, 2.859155, 25.706022], [-0.014435, 2.827001, 33.987172], [-0.026036, 2.841401, 42.237129], [2.783382, 0.175762, 21.650497], [2.8235, 0.178996, 29.857739], [2.827065, 0.187315, 38.117854], [2.793621, 0.160247, 46.35379], [5.655897, 3.018051, 29.859971], [5.650949, 3.028815, 38.117854], [5.685587, 2.975332, 46.348749]]}}, "run_times": ["r²SCAN relaxation of a strained layer in the DFT code, 4 runs (20 atoms): 26 to 95 s each on 16 vCPUs (AMD EPYC, Intel Xeon).", "r²SCAN bands and permittivity of a strained layer in the DFT code, 2 runs (20 atoms): 85 to 198 s each on 16 vCPUs (AMD EPYC, Intel Xeon).", "r²SCAN, HSE06, dielectric-dependent hybrid and spin–orbit levels of a strained layer in the DFT code, 2 runs (20 atoms): 102 to 320 s each on 16 vCPUs (AMD EPYC, Intel Xeon).", "r²SCAN relaxation of the superlattice (120 atoms): 380 s on 16 vCPUs (Intel Xeon)."]}